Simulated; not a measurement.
{"formula": "CdGaTaO5", "space_group": "C2/c", "property": "effective masses", "method": {"name": "r²SCAN without spin–orbit coupling or phonons, as the bare bands' conductivity masses, averaged over each edge's carriers at 300 K", "program": "The DFT code and BoltzTraP2 26.3.1", "known_error": "In our tests against HSE06 with spin–orbit coupling, r²SCAN's mean masses were 8% off for the electrons of 12 semiconductors and 13% off for the holes of nine, which were mostly too light."}, "notes": ["A carrier's mass is the harmonic mean over directions.", "The distance to the next band is the least at one k-point, among the states within 0.1 eV of the edge.", "Coordinates of k are in the reciprocal axes of the conventional cell.", "The remaining notes are on the crystal's structure and ground state.", "In a wide-gap oxide of Ti, V, Nb, Ta, Mo or W, the gap in r²SCAN is typically 0 to 15% below the measured edge of absorption, by our tests."], "values": {"electron_mass_mₑ": 0.43, "electron_masses_by_direction_mₑ": {"at 4° from the normal to the bc plane": 0.33, "along b": 0.43, "at 4° from c": 0.59}, "electron_density_of_states_mass_mₑ": 0.43, "effective_density_of_conduction_states_at_300_K_per_cm3": 7e+18, "conduction_bottom_at": "Γ", "distance_to_the_next_conduction_band_eV": 1.04, "hole_mass_mₑ": 2.8, "hole_masses_by_direction_mₑ": {"at 13° from the normal to the bc plane": 1.9, "at 13° from c": 2.3, "along b": 10}, "hole_density_of_states_mass_mₑ": 5.4, "effective_density_of_valence_states_at_300_K_per_cm3": 3.2e+20, "valence_top_at": "near k = (0.25, 0.04, −0.21)", "distance_to_the_next_valence_band_eV": 0.03}, "structure": {"cell": {"a": 6.513, "b": 9.15, "c": 7.391, "beta": 113.35}, "sites": [["Cd", "4e", 0, 0.3355, 0.25], ["Ga", "4e", 0, 0.6885, 0.25], ["Ta", "4a", 0, 0, 0], ["O", "4e", 0, 0.0779, 0.25], ["O", "8f", 0.1272, 0.1926, 0.6233], ["O", "8f", 0.1903, 0.4362, 0.9312]], "relaxed_in": "r²SCAN", "starting_structure": "a calculated one from the Alexandria database"}, "ground_state": {"method": "r²SCAN", "program": "dft", "energy_above_hull_meV_per_atom": 49, "magnetic_order": "none"}, "run_times": {"this_property": ["r²SCAN single point with band energies, 5 runs (16 atoms, 48 k-points): from 8 s (bands at 88 k-points) to 24 s (bands at 287 k-points) on 16 vCPUs (Intel Xeon), summing to 88 s.", "r²SCAN single point with band energies (16 atoms, 48 k-points, bands at 1 k-point): 11 s on 4 vCPUs (Intel Xeon).", "BoltzTraP2, band interpolation and Boltzmann transport (16 atoms, 6 bands, 607 irreducible k-points): 8 s on 4 vCPUs (AMD EPYC).", "Together these used 25 vCPU-minutes."]}}